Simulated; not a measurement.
{"formula": "Y6SbP3S2", "space_group": "C2/m", "property": "plasma frequency and Fermi velocity", "method": {"name": "r²SCAN", "program": "The DFT code and BoltzTraP2 26.3.1", "known_error": "In our tests on 28 metals, its plasma frequencies missed the measured ones by 13% in the median and were mostly too high, most of all in the magnets Fe and FeSn, at 1.7 and 2.6 times the measured."}, "notes": ["BoltzTraP2 interpolated the bands from 1453 irreducible k-points. The sums over the Fermi surface are at 300 K, without spin–orbit coupling. The plasma frequency is Drude's, unscreened. All electrons are taken to have one mean free path λ, which isn't calculated. Correlations that make electrons heavier are left out."], "structure": {"cell": {"a": 17.678, "b": 4.039, "c": 8.136, "beta": 103.7}, "sites": [["Y", "4i", 0.1652, 0, 0.5888], ["Y", "4i", 0.1734, 0, 0.0803], ["Y", "4i", 0.4989, 0, 0.267], ["Sb", "2a", 0, 0, 0], ["P", "2c", 0, 0, 0.5], ["P", "4i", 0.3336, 0, 0.1695], ["S", "4i", 0.3304, 0, 0.6621]], "relaxed_in": "r²SCAN", "starting_structure": "a calculated one from the Alexandria database"}, "values": {"plasma_frequency_eV": 4.02, "rms_fermi_velocity_1e5_m_per_s": 7.41, "resistivity_times_mean_free_path_1e-16_ohm_m2": 23.1, "lowest_plasma_frequency_eV": 3.79, "highest_plasma_frequency_eV": 4.16, "resistivity_times_mean_free_path_along_best_axis_1e-16_ohm_m2": 21.4, "resistivity_times_mean_free_path_along_worst_axis_1e-16_ohm_m2": 25.5}, "ground_state": {"method": "r²SCAN", "program": "dft", "energy_above_hull_meV_per_atom": 42, "magnetic_order": "none"}, "notes_on_the_results": {"notes": ["The plasma frequency is 4.16 eV along b, 4.10 at 21° from [101] and 3.79 at 20° from [10−1], with a root mean square of 4.02. On their own k-mesh, these sums have 0.27 states per eV and atom at the Fermi level.", "The resistivity times λ is 21.4 × 10⁻¹⁶ Ω m² along b, 22.9 at 30° from [101] and 25.5 at 11° from [10−1], with a harmonic mean of 23.1."]}, "run_times": {"this_property": ["r²SCAN single point with band energies, 7 runs (12 atoms, 160 k-points): from 18 s (bands at 86 k-points) to 1.8 min (bands at 1,453 k-points) on 16 vCPUs (Intel Xeon), summing to 5.7 min.", "BoltzTraP2, band interpolation and Boltzmann transport, 4 runs (12 atoms, 3 bands): from 4 s (86 irreducible k-points) to 9 s (1,453 irreducible k-points) on 4 vCPUs (Intel Xeon), summing to 22 s.", "Together these used 92 vCPU-minutes."]}}